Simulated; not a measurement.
{"step": "Ni(CH2CHCH2)(Cp)* → Ni(cyclo[CCHCHCHCH])(CH2CHCH2)* + H*", "covered_by": "(Cp)*, 3 in the cell, or 1.9 a nm²", "abbreviations": {"Cp": "cyclopentadienyl, C5H5"}, "face": "NiSi(111)", "about": "Part of a network of reactions for the thermal atomic layer deposition of NiSi on itself. The slab was cut from the crystal at rev-vdW-DF2's lattice (a = 5.156, b = 3.364, c = 5.600 Å), and is 8.2 Å thick, with its lowest 57% of atoms held and Ni and Si outermost. In rev-vdW-DF2 it had the lowest surface energy, by only 1 to 3%, of 39 endings of 9 low-index faces that aren't polar, each in its smallest cell, at chemical potentials midway between those of the film's equilibria with its two neighbouring solids. In rev-vdW-DF2's tests of this slab with Cl, CO and an adatom, a finer k-mesh than the energies' moved an energy of adsorption by up to 0.01 eV (0.8%), a wider cell (where the site was the same) by 0.009 eV (0.7%), and more held layers by 0.03 eV (2.3%), where the percentages are of those energies' mean size.", "method": "Plane-wave PAW DFT in our DFT code. rev-vdW-DF2 made the structures and vibrations, from starts that learned potentials proposed, and r²SCAN+rVV10, optB88-vdW and RPBE are single points on those structures. optB88-vdW is close kin to rev-vdW-DF2, so their agreement shows little. RPBE has no dispersion, so it binds large fragments too weakly, to the slab and to each other. A star marks what is adsorbed. Energies are electronic, with no zero-point energy unless they say so. PET-MAD ran with D3 dispersion. The slab is Ni56Si64, with its lowest 68 atoms held, in a cell of 1.54 nm² by 27.5 Å, with a dipole correction. Its k-mesh is 2×2 shifted for structures and 3×3 shifted for energies, which are extrapolated from a Gaussian smearing of 0.2 eV. Each energy had a search for lower electronic states. rev-vdW-DF2's also tested for a magnet, and the other methods have spin only where it found one. In a bond or a structure the slab's atoms are marked (s) and the layer's (l), and z is from the slab's highest atom under the layer alone. Atoms count as bonded within 1.22 times the sum of their covalent radii plus 0.1 Å, and hollows of different stacking aren't told apart. Wavenumbers are with the slab held still, so by the reduced mass the stretch of a bond to one of its atoms is too low, by up to about half where that atom is much the lighter. The layer is held still too, so the stretch of a heavy atom's bond to one of its light atoms can be several times too low. The layer's copies are spectators, and whatever the equation names is added to them. Every structure has that same count, which stay whole on the slab but are arranged anew, and its energy is taken against the layer alone, as its own search arranged it, which needn't be the lowest way. What is added can squeeze the spectators into the rest of a small cell, which can cost more than on a wide face at this coverage. Only a metal atom that is added, bare or in a complex, may bond to spectators, and not if one of its ligands is their like. Any other bond to one counts as another species, and so as another step. Whether such a layer would form, or last at a process's temperature, isn't tested here. Each reactant and product is at its lowest found, in a cell of its own with the whole layer. But Ni(CH2CHCH2)(Cp)* was sought by landing the free molecule, so a lower form may lie behind a barrier. A path may pass through such a form, and the values still count from the given one.", "the_layer_alone_in_rev-vdW-DF2": {"copies_by_their_bonds": {"C to 1 Si (×3)": 3}}, "search": "The learned potential PET-MAD began 18 scans and 40 guesses with the bonds half made, tried tops in 80 further arrangements of the spectators, and refined the lowest. DFT tried 2 of its lowest paths, and a lower one may exist. Moves between sites, of the spectators too, are taken to be faster than the step.", "known_errors": ["Against 15 barriers of small molecules on Ru, Rh, Ir and NiAl, derived from measurements (three are those of functionals that match molecular beams, one of them RPBE), the mean absolute error was 0.41 eV (46% of the mean size) in rev-vdW-DF2, 0.50 (55%) in r²SCAN+rVV10, 0.35 (39%) in optB88-vdW and 0.16 (18%) in RPBE. On average rev-vdW-DF2 put the 7 from the gas 0.56 eV (77%) too low, the 5 splittings on the surface 0.29 eV (31%) too low and the 3 recombinations 0.28 eV (22%) too high. In rev-vdW-DF2, 29 differences between them of over 0.2 eV (0.87 on average) were 58% off, and 86% had the right sign. So rev-vdW-DF2 missed our pass mark (0.2 eV and 25%, with differences under 50% off and 85% right in sign). RPBE met it. Trends between faces are barely tested. No measured case had a halogen, a precursor or a large ligand, or was on Mo or a silicide.", "In all 26 whole reactions that were checked against tabulated enthalpies (of metal halides, carbonyls and RuO₄), all four methods put the way from the gaseous precursor to the film too far uphill, by a mean 1.6 to 1.9 eV a molecule (47% to 57% of the mean size). Their spread doesn't show this error, and how it's shared among the steps is unknown.", "That check is of clean faces. Among spectators only two values were checked, water's binding among O on Ru and CO's barrier to burning among O on Rh (with 0.44 of a layer, against the measured 0.5), and the mean absolute error was 0.18 eV (20% of the mean size) in rev-vdW-DF2, 0.33 (37%) in r²SCAN+rVV10, 0.18 (21%) in optB88-vdW and 0.27 (30%) in RPBE. These are too few for a pass.", "A lower arrangement may exist. A fragment that is no step's reactant has seldom had such a start.", "Of 161 random states and tops on covered faces, a search twice as long from another seed found one lower by over 0.1 eV for 29 (18%), by 1.12 eV at most, and only a higher one for 25. It found one for 1 of the 2 that had none.", "In 14 random cases with no spin in the narrower cells, VASP's r²SCAN+rVV10 gave the saddles' heights over their two ends within 0.008 eV of this program's on average (1.0% of their mean size), and 0.04 eV at worst."], "outcome": "The top is a saddle that was converged on DFT's forces, with a negative curvature along its mode. DFT relaxations from its two sides gave the structures before and after it. Those could stop at 0.05 eV/Å, so either may be a shelf and no true minimum.", "top_above_the_reactants_eV": {"covered": {"rev-vdW-DF2": 1.3, "r²SCAN+rVV10": 1.31, "optB88-vdW": 1.34, "RPBE": 1.36, "range": "0.06 eV, 5% of their mean size (0.04 eV without RPBE)"}, "clean": {"r²SCAN+rVV10": 1.18, "optB88-vdW": 1.17, "RPBE": 1.25}}, "top_above_the_free_molecule_eV": {"covered": {"rev-vdW-DF2": -0.67, "r²SCAN+rVV10": -0.87, "optB88-vdW": -0.83, "RPBE": 1.14, "range": "2.01 eV, 229% of their mean size (0.20 eV without RPBE)", "signs": "differ, but only by RPBE's"}, "clean": {"r²SCAN+rVV10": -0.97, "optB88-vdW": -0.87, "RPBE": 0.68}}, "rise_of_the_top_from_the_clean_face_eV": {"r²SCAN+rVV10": 0.1, "optB88-vdW": 0.04, "RPBE": 0.46, "signs": "agree"}, "entrance": "PET-MAD pressed the molecule through the layer onto the slab and lifted it off in several ways, and DFT relaxed only the highest point of the lowest one or two, with the height of its centre held and springs that keep its bonds from stretching far, which can raise it. A point whose layer then moved by over 0.8 Å is passed over, so the easiest way in may be lower. It lay 4.2 Å from the slab, and at -0.37 eV against the free molecule in rev-vdW-DF2. So no clear barrier over the gas was seen, but the potential may hide one further in. The layer moved by up to 0.6 Å in that relaxation, so a point further in may lie higher.", "rates": {"about": "By transition-state theory, at kT/h over the highest in free energy of the top and the two sides, with no tunnelling, diffusion or count of equivalent paths. Where two fragments meet, a constant is per site, and is to be multiplied by both coverages. The adsorbate's atoms vibrate harmonically on a rigid slab, with imaginary modes and those under 50 cm⁻¹ raised to that, which understates the entropy of what is loosely bound. They leave out the layer's own vibrations and the entropy of its arrangements. The products apart have no energy here, so no rise to them is counted.", "°C": [200, 300, 400], "forward": {"rev-vdW-DF2_zero_point_change_to_the_top_eV": -0.23, "rev-vdW-DF2_prefactor_over_the_top_at_300_°C_per_s": "1.7e+13", "log10_rate_constant_per_s": {"rev-vdW-DF2": [1.7, 3.8, 5.3], "r²SCAN+rVV10": [1.7, 3.8, 5.3], "optB88-vdW": [1.3, 3.5, 5.0], "RPBE": [1.1, 3.3, 4.9], "range": [0.6, 0.5, 0.4], "range_without_RPBE": [0.4, 0.3, 0.3]}}, "from_the_gas": {"about": "Of an ideal gas that is trapped at every collision, and then either leaves or takes this step, on 15 sites a nm². It assumes a free way to where the path begins, which may be a ready hole in the layer, so the real chance may be orders of magnitude lower.", "collisions_per_site_and_s_at_10_Pa": [6300.0, 5700.0, 5300.0], "log10_chance_per_collision_if_the_way_in_is_free": {"rev-vdW-DF2": [0.0, 0.0, -0.1], "r²SCAN+rVV10": [0.0, 0.0, 0.0], "optB88-vdW": [0.0, 0.0, 0.0], "RPBE": [-16.1, -14.2, -12.7], "range": [16.1, 14.2, 12.7], "range_without_RPBE": [0.0, 0.0, 0.1]}}}, "in_rev-vdW-DF2": {"apart": {"Ni(CH2CHCH2)(Cp)*": "Ni to 1 Si; C to 1 Si", "H*": "H to 1 Si"}, "along_the_path": {"before": {"eV_against_the_top_on_the_structures_mesh": -1.02, "parting_C14–H15_Å": 1.09, "bonded": "Ni to 2 Si; C to 1 Si"}, "top": {"eV_against_the_top_on_the_structures_mesh": 0.0, "parting_C14–H15_Å": 1.59, "bonded": "Ni to 2 Ni and 3 Si; C to 1 Si (×2); H to 1 Ni and 1 Si"}, "after": {"eV_against_the_top_on_the_structures_mesh": -0.61, "parting_C14–H15_Å": 2.69, "bonded": "Ni to 2 Ni and 3 Si; C to 1 Si (×2); H to 1 Ni and 1 Si"}}, "at_the_top": {"bonds_to_the_slab_Å": {"Ni1–Si(s)": [2.21, 2.27, 2.48], "Ni1–Ni(s)": [2.49, 2.69], "C2–Si(s)": [1.97], "C14–Si(s)": [2.04], "H15–Ni(s)": [1.69], "H15–Si(s)": [1.84]}, "own_bonds_Å": {"Ni1–C5": 2.07, "C2–C5": 1.5, "Ni1–C7": 2.17, "C5–C7": 1.39, "C10–C12": 1.38, "Ni1–C14": 2.01, "C12–C14": 1.45, "C14–C16": 1.47, "C10–C18": 1.44, "C16–C18": 1.38}, "bader_charge_e": -1.49, "bader_charges_e": {"Ni1": 0.02, "C2": -0.57, "C5": -0.1, "C7": -0.15, "C10": -0.06, "C12": -0.04, "C14": -0.63, "C16": -0.09, "C18": -0.06}, "work_function_eV": {"the_layer_alone": 3.72, "with_it": 3.97}, "wavenumbers_cm-1": "892i 49 74 110 123 142 161 168 188 198 212 250 283 345 381 429 532 568 606 668 677 688 718 736 807 828 840 858 870 904 913 966 999 1026 1050 1056 1097 1107 1137 1140 1230 1265 1348 1359 1378 1381 1467 1489 2902 2952 3013 3071 3088 3098 3099 3115 3147", "to_the_nearest_spectators_Å": ["H9–H(l) 2.01", "H3–H(l) 2.18", "H17–H(l) 2.41"]}}, "notes": ["Some of the clean face's values are from a cell of another width.", "The two faces' tops are bound in unlike ways, so their difference includes a change of path."], "run_times": ["a search for a fragment's layers with the learned potential PET-MAD (200 atoms): 3,803 s on 16 vCPUs (AMD EPYC).", "anneals by molecular dynamics, and relaxations with a learned potential, and not DFT (150 atoms): 98 s on one shared H100.", "relaxations with a learned potential, and not DFT (150 atoms): 2 s on one shared H100.", "rev-vdW-DF2 relaxation of a slab in our DFT code, 4 runs (150 atoms): 101 to 175 s each on 16 vCPUs (AMD EPYC).", "rev-vdW-DF2 single point on a slab in our DFT code, with a search for lower electronic states, 3 runs (150 to 169 atoms): 179 to 1,309 s each on 16 vCPUs (AMD EPYC, Intel Xeon).", "a search for a fragment's poses with the learned potential PET-MAD (139 atoms): 1,915 s on 16 vCPUs (Intel Xeon).", "a search for a step's saddles with the learned potential PET-MAD, 2 runs (139 to 169 atoms): 2,702 to 3,597 s each on 16 vCPUs (AMD EPYC).", "a search for a fragment's poses among spectators with the learned potential PET-MAD (169 atoms): 4,099 s on 16 vCPUs (Intel Xeon).", "rev-vdW-DF2 search for a saddle and its ends in our DFT code, with the learned potential PET-MAD choosing the steps (169 atoms): 1,705 s on 16 vCPUs (AMD EPYC).", "r²SCAN+rVV10 single point on a slab in our DFT code, with a search for lower electronic states, 2 runs (150 to 169 atoms): 268 to 307 s each on 16 vCPUs (AMD EPYC).", "optB88-vdW single point on a slab in our DFT code, with a search for lower electronic states, 2 runs (150 to 169 atoms): 88 to 174 s each on 16 vCPUs (AMD EPYC).", "RPBE single point on a slab in our DFT code, with a search for lower electronic states, 2 runs (150 to 169 atoms): 64 to 119 s each on 16 vCPUs (AMD EPYC).", "rev-vdW-DF2 force constants of an adsorbate by finite differences in our DFT code, 4 runs (169 atoms): 1,093 to 1,946 s each on 16 vCPUs (AMD EPYC, Intel Xeon)."]}